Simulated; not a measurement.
{"material": "A free film of polar orthorhombic (Pca2₁) HfO2 with (011) faces, 8 layers of cations thick, at its crystal's own lattice, with 1 × (O added as a peroxide) on each face of the cell", "series": ["A free film of polar orthorhombic (Pca2₁) HfO2 with (011) faces, 8 layers of cations thick, at its crystal's own lattice, with both faces ended alike. What changes is the ending.", "A free film of HfO2 with faces that come from the fluorite cube's {110}, 8 layers of cations thick, at its crystal's own lattice, with 1 × (O added as a peroxide) on each face of the cell. What changes is the phase and its face.", "A free film of a compound in the phase polar orthorhombic (Pca2₁) with (011) faces, 8 layers of cations thick, at its crystal's own lattice, with 1 × (O added as a peroxide) on each face of the cell. What changes is the compound.", "A free film of polar orthorhombic (Pca2₁) HfO2 with (011) faces, 8 layers of cations thick, at its crystal's own lattice, with n × (O added as a peroxide) on each face of the cell. What changes is the number n."], "method": "Plane-wave PAW DFT in VASP 6.6.1, with static nuclei and a 600 eV cutoff, on a neutral periodic film of Hf16O34 with 14 Å of vacuum and a dipole correction. It was cut from the crystal's r²SCAN+rVV10 structure (indexed on a cell of 5.225, 5.015 and 5.038 Å at 90.0°, 90.0° and 90.0°), with a face of 5.225 × 7.108 Å at 90.0°. Energies are on a 2×1 k-mesh that is shifted off Γ. Levels are on a 2×2 one with Γ, which can miss a band's edge, and so are HSE06's energies, as differences from r²SCAN+rVV10's. One-shot HSE06 is HSE06's energy and levels on r²SCAN+rVV10's orbitals, without self-consistency. There is no vibrational energy, substrate or electrode. The learned potential PET-MAD, with an electrostatic term of ours, relaxed 849 arrangements of a face on 1 cut of the crystal, with the inside held, and then 57 whole films. With its steps, r²SCAN+rVV10 relaxed 4 structures, and this is the lowest that keeps the phase. The others ended +0.19, -1.59 and -1.59 eV from it. One that only DFT keeps may have little or no barrier against leaving its phase. No larger cell was searched, and no other phase unless the film fell into it. Every atom was free, with no symmetry. The other functionals' values are single points on that structure and on its crystal's. By our own marks, a film keeps its phase if at most a twentieth of its middle layers' bonds break, as few are new, and as vectors they lie within 0.35 Å of the crystal's on average. A bond that moves by over 1.2 Å counts as broken.", "known_errors": ["We have no measured energy for this sort of ending.", "The crystals' ionisation energies in HSE06, one-shot or self-consistent, against 9 from photoemission on oxides and GaN: 7% off on average (our mark is 10%), and 3 are too large in size; the changes between them are 71% off (mark 50%), and 24 of 27 go the right way. This missed our marks.", "A search with twice the effort, from another seed, found a lower form, by over 0.02 J/m², in 3 of 34 films with an ending or moved ions that keep their phase. The largest gain was 0.09 J/m², or 8% of their mean surface energy.", "The records give the forms so found, but a film with no such start may have missed as much.", "In PBEsol, Quantum ESPRESSO's energies for each area differ from VASP's by 1.1% on average, in 82 of our bare films.", "On average over the 348 of our bare HfO2 films that had both, one-shot HSE06 differs from self-consistent HSE06 by 0.3% in the energy for each area, +0.05 eV (+0.6%) in the ionisation energy and +0.13 eV (+2.5%) in the gap.", "Another code, our DFT code, with its own PAW files, puts the polar, antipolar and tetragonal crystals' r²SCAN+rVV10 energies over the monoclinic's within 2.1 meV per cation of VASP's, and within 3.5%."], "doubts": ["Some of these results are doubtful; see the notes after them."], "thickness_at_the_crystal's_density_nm": 1.42, "r²SCAN+rVV10_phase": "Of the 81 bonds that its middle has as cut, it has broken 3, and it has made 2 new. As vectors they lie 0.30 Å from the crystal's. The coordination there is 6.6. So it keeps its phase. It is only metastable, as another film that was found lies 1.59 eV a cell (100 meV per cation) lower in r²SCAN+rVV10, at the same lattice. Of the 81 bonds that that one's middle has as cut, it has broken 9, and it has made 9 new. As vectors they lie 0.66 Å from the crystal's. The coordination there is 6.4. So it has left its phase, as it was cut. Of the compound's crystals that we calculated, each turned and strained to fit, the nearest to its middle is tetragonal (P4₂/nmc), with the atoms a root-mean-square 0.24 Å off, and the next is cubic P-43m (the rhombohedral R3m phase before any strain), at 0.31 Å. That is no close fit.", "energies": {"about": "The film's energy over that of its crystal and the gases, for the area of its two faces, so it's their mean. The cell takes up 1 O2, as free molecules at 0 K.", "excess_energy_J_per_m2": {"r²SCAN+rVV10": 2.153, "r²SCAN": 1.934, "PBEsol": 1.748, "LDA": 1.844, "one-shot HSE06": 1.843, "HSE06": 1.834, "spread_as_percent_of_the_main_value": 19}, "the_compound's_usual_phase": "monoclinic (P2₁/c)", "the_film's_energy_over_that_phase's_crystal_and_the_gases_meV_per_cation": {"r²SCAN+rVV10": 668.6, "r²SCAN": 622.2, "PBEsol": 566.4, "LDA": 583.0, "one-shot HSE06": 605.9, "HSE06": 603.8}, "its_own_crystal's_part_of_that_meV_per_cation": {"r²SCAN+rVV10": 44.8, "r²SCAN": 61.7, "PBEsol": 60.0, "LDA": 48.6, "one-shot HSE06": 71.9, "HSE06": 72.4}, "coverage": "2.69 × (O added as a peroxide) per nm²", "energy_of_the_change_from_the_bare_film_eV": {"for": "each (O added as a peroxide)", "r²SCAN+rVV10": -0.007, "r²SCAN": 0.108, "PBEsol": -0.012, "LDA": -0.313, "one-shot HSE06": 0.261, "HSE06": 0.256, "methods_agree_on_the_sign": "no"}}, "r²SCAN+rVV10_stress": {"about": "The film's stress beyond its crystal's, as the mean of its two faces. It's positive where a face would shrink, and x is along the cell's first axis.", "excess_stress_N_per_m": {"xx": 0.35, "yy": 1.83, "xy": -0.38}}, "r²SCAN+rVV10_polarisation": {"the_crystal's_bound_charge_by_formal_charges": "0.91 e on each face of the cell (39 μC/cm²), positive on the bottom", "cations'_mean_shift_against_the_anions_along_x_y_and_the_normal_A": {"in_the_crystal": [0.0, 0.204, -0.203], "in_the_film's_middle": [0.016, 0.185, -0.067]}, "about_that_shift": "The film's is the crystal's, plus the mean change in each middle cation's offset from the centre of the 8 anions that are its nearest in the unstrained crystal.", "that_shift_in_the_middle_along_the_crystal's_as_percent_of_it": 62}, "levels_eV": {"the_top's_vacuum_over_the_bottom's": {"r²SCAN+rVV10": 1.19, "r²SCAN": 1.19, "PBEsol": 1.07, "LDA": 1.07, "HSE06": 1.26}, "about_the_edges": "Against the vacuum beside each face. The film's own edges are its last filled and first empty levels, wherever in the film they lie. The crystal's edges are those of the bulk, placed by the mean potential at the middle layers' cations, so they leave out surface states and confinement.", "the_film's_own_edges": {"r²SCAN+rVV10": {"top": {"ionisation_energy": 6.64, "electron_affinity": 3.39}, "bottom": {"ionisation_energy": 5.45, "electron_affinity": 2.19}, "gap": 3.25}, "one-shot HSE06": {"top": {"ionisation_energy": 7.45, "electron_affinity": 2.91}, "bottom": {"ionisation_energy": 6.26, "electron_affinity": 1.72}, "gap": 4.54}, "HSE06": {"top": {"ionisation_energy": 7.4, "electron_affinity": 3.07}, "bottom": {"ionisation_energy": 6.14, "electron_affinity": 1.82}, "gap": 4.32}}, "the_crystal's_edges": {"r²SCAN+rVV10": {"top": {"ionisation_energy": 7.18, "electron_affinity": 2.17}, "bottom": {"ionisation_energy": 5.98, "electron_affinity": 0.97}, "gap": 5.01}, "one-shot HSE06": {"top": {"ionisation_energy": 7.93, "electron_affinity": 1.66}, "bottom": {"ionisation_energy": 6.74, "electron_affinity": 0.46}, "gap": 6.27}, "HSE06": {"top": {"ionisation_energy": 7.91, "electron_affinity": 1.73}, "bottom": {"ionisation_energy": 6.65, "electron_affinity": 0.48}, "gap": 6.18}}, "change_in_the_crystal's_ionisation_energy_from_the_bare_film_as_the_faces'_mean": {"r²SCAN+rVV10": 0.23, "one-shot HSE06": 0.22, "HSE06": 0.23, "methods_agree_on_the_sign": "yes"}, "a_triplet's_energy_over_this_state_in_r²SCAN+rVV10": "about 3.6. "}, "r²SCAN+rVV10_structure": {"about": "Coordinations are Hoppe's effective ones, with their weighted bond lengths. An anion's charge is Bader's, with its hydrogens'. A face's anions are those down to 1.2 Å under its outer layer of cations.", "space_group_within_0.05_A": "P1", "its_cut_leaves_two_like_faces": false, "the_crystal": {"coordination": 6.8, "bond_A": 2.131, "bader_charge_e": 2.66, "anions": ["4 O on 3 cations at 2.10 Å, -1.32 e", "4 O on 4 cations at 2.17 Å, -1.34 e"]}, "layers_of_cations_from_the_top": {"coordination": [5.8, 6.5, 6.7, 6.4, 6.4, 6.6, 7.2, 5.9], "bond_A": [2.087, 2.128, 2.129, 2.113, 2.118, 2.127, 2.159, 2.091], "bader_charge_e": [2.6, 2.66, 2.67, 2.66, 2.66, 2.65, 2.66, 2.6]}, "spacings_between_them_A": [1.214, 2.21, 1.686, 1.852, 1.716, 2.053, 1.303], "their_changes_from_the_crystal's_percent": [-31.7, 24.4, -5.1, 4.2, -3.5, 15.5, -26.7], "each_face's_anions_and_any_foreign_ones_inside": {"top": ["3 O on 3 cations at 2.12 Å, -1.31 e", "2 O of a peroxide on 2 cations at 2.18 Å, -0.68 e"], "bottom": ["3 O on 3 cations at 2.12 Å, -1.31 e", "2 O of a peroxide on 2 cations at 2.22 Å, -0.69 e"]}, "cell_A": [[5.225, 0.0, 0.0], [0.0, 7.108, 0.0], [0.0, 0.0, 27.7]], "fractional_positions": {"O": "0.7944 0.0686 0.7476; 0.7961 0.8603 0.7462; 0.3068 0.9606 0.7297; 0.2561 0.4789 0.7292; 0.7301 0.4549 0.7164; 0.1537 0.2155 0.6718; 0.2033 0.7369 0.6617; 0.6573 0.1447 0.6595; 0.7144 0.7355 0.6575; 0.3687 0.4649 0.6148; 0.8621 0.4095 0.5978; 0.2785 0.9978 0.5955; 0.7581 0.9536 0.5841; 0.1501 0.7157 0.5465; 0.6370 0.6457 0.5325; 0.2360 0.2553 0.5313; 0.7313 0.2181 0.5237; 0.3606 0.9701 0.4804; 0.8703 0.9038 0.4697; 0.2745 0.5087 0.4654; 0.7732 0.4635 0.4601; 0.1358 0.2226 0.4219; 0.6399 0.1611 0.3993; 0.7408 0.7173 0.3986; 0.2447 0.7441 0.3939; 0.2846 0.4371 0.3433; 0.7795 0.4457 0.3407; 0.2131 0.0362 0.3390; 0.7392 0.9461 0.3313; 0.2744 0.7147 0.2806; 0.8003 0.6883 0.2719; 0.8584 0.2101 0.2719; 0.3545 0.3037 0.2573; 0.3577 0.0977 0.2524", "Hf": "0.4648 0.2276 0.7176; 0.4818 0.7018 0.7158; 0.9731 0.9688 0.6817; 0.0074 0.4804 0.6640; 0.4712 0.7432 0.5954; 0.5327 0.2208 0.5907; 0.0318 0.9943 0.5353; 0.9704 0.4762 0.5291; 0.4746 0.2432 0.4659; 0.5372 0.7314 0.4648; 0.0326 0.4976 0.4058; 0.9692 0.9808 0.4010; 0.5381 0.6853 0.3345; 0.5370 0.1987 0.3241; 0.0357 0.4643 0.2844; 0.0265 0.9450 0.2802"}}, "notes_on_the_results": {"doubts": ["By formal charges, the crystal's polarisation and any moved ions leave over 11 μC/cm² on each face. So its energy and stress include those of the field and the changed polarisation throughout it, and aren't its faces' own.", "Any faces with which it leaves its phase are passed over, so its faces needn't be those that it has at other thicknesses.", "The bare film that its change counts from is only metastable, 0.36 J/m² over one that has left the phase, in r²SCAN+rVV10.", "No barrier towards the lower film was calculated, so this one may only rest on a shoulder on the way there."]}, "run_times": ["a crystal's r²SCAN+rVV10 relaxation in VASP, with steps from PET-MAD, 6 runs (12 atoms): 264 to 519 s each on 8 vCPUs (AMD EPYC).", "a search of the faces with the learned potential PET-MAD, 5 runs (48 to 50 atoms): 294 to 435 s each on 16 vCPUs (AMD EPYC, Intel Xeon).", "a film's r²SCAN+rVV10 relaxation in VASP, with steps from PET-MAD, 12 runs (48 to 50 atoms): 344 to 2,194 s each on 16 vCPUs (AMD EPYC, Intel Xeon).", "relaxations with the learned potential PET-MAD, 2 runs (48 to 50 atoms): 33 to 75 s each on 8 vCPUs (AMD EPYC).", "a film's single points in VASP, in r²SCAN+rVV10, r²SCAN, PBEsol and the LDA, with Bader's charges by critic2, 2 runs (48 to 50 atoms): 600 to 784 s each on 16 vCPUs (AMD EPYC, Intel Xeon).", "a film's r²SCAN+rVV10 single point in VASP, as a triplet (50 atoms): 934 s on 16 vCPUs (AMD EPYC).", "a film's one-shot HSE06 single point in VASP, after one in r²SCAN+rVV10, 2 runs (48 to 50 atoms): 608 to 812 s each on 16 vCPUs (AMD EPYC, Intel Xeon).", "a film's HSE06 single point in VASP, after one in r²SCAN+rVV10, 2 runs (48 to 50 atoms): 3,509 to 4,595 s each on 32 vCPUs (AMD EPYC, Intel Xeon).", "a crystal's single points in VASP, in r²SCAN+rVV10, r²SCAN, PBEsol and the LDA, with Bader's charges by critic2, 2 runs (12 atoms): 138 to 257 s each on 8 vCPUs (AMD EPYC, Intel Xeon).", "a crystal's one-shot HSE06 single point in VASP, after one in r²SCAN+rVV10, 3 runs (12 atoms): 124 to 135 s each on 8 vCPUs (AMD EPYC, Intel Xeon).", "a crystal's HSE06 single point in VASP, after one in r²SCAN+rVV10, 3 runs (12 atoms): 583 to 711 s each on 32 vCPUs (AMD EPYC).", "a crystal's r²SCAN+rVV10 relaxation in VASP, with steps from PET-MAD, 3 runs (12 to 24 atoms): 415 to 482 s each on 16 vCPUs (AMD EPYC).", "a crystal's single points in VASP, in r²SCAN+rVV10, r²SCAN, PBEsol and the LDA, with Bader's charges by critic2 (12 atoms): 176 s on 16 vCPUs (AMD EPYC).", "a molecule's r²SCAN+rVV10 relaxation in VASP, with steps from PET-MAD, and its single points in the other functionals (2 atoms): 832 s on 16 vCPUs (AMD EPYC)."]}